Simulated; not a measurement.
{"formula": "Y2HfRh5B2", "space_group": "P4/mbm", "property": "plasma frequency and Fermi velocity", "method": {"name": "r²SCAN", "program": "The DFT code and BoltzTraP2 26.3.1", "known_error": "In our tests on 28 metals, its plasma frequencies missed the measured ones by 13% in the median and were mostly too high, most of all in the magnets Fe and FeSn, at 1.7 and 2.6 times the measured."}, "notes": ["BoltzTraP2 interpolated the bands from 495 irreducible k-points. The sums over the Fermi surface are at 300 K, without spin–orbit coupling. The plasma frequency is Drude's, unscreened. All electrons are taken to have one mean free path λ, which isn't calculated. Correlations that make electrons heavier are left out."], "structure": {"cell": {"a": 9.625, "c": 3.224}, "sites": [["Y", "4g", 0.175, 0.675, 0], ["Hf", "2a", 0, 0, 0], ["Rh", "2c", 0, 0.5, 0.5], ["Rh", "8j", 0.0706, 0.2248, 0.5], ["B", "4g", 0.3805, 0.8805, 0]], "relaxed_in": "r²SCAN", "starting_structure": "a calculated one from the Alexandria database"}, "values": {"plasma_frequency_eV": 3.49, "rms_fermi_velocity_1e5_m_per_s": 5.5, "resistivity_times_mean_free_path_1e-16_ohm_m2": 23.0, "lowest_plasma_frequency_eV": 1.96, "highest_plasma_frequency_eV": 5.37, "resistivity_times_mean_free_path_along_best_axis_1e-16_ohm_m2": 10.0, "resistivity_times_mean_free_path_along_worst_axis_1e-16_ohm_m2": 65.6}, "ground_state": {"method": "r²SCAN", "program": "dft", "energy_above_hull_meV_per_atom": 6, "magnetic_order": "none"}, "notes_on_the_results": {"notes": ["The plasma frequency is 1.96 eV in the ab plane and 5.37 along c, with a root mean square of 3.49. On their own k-mesh, these sums have 0.23 states per eV and atom at the Fermi level.", "The resistivity times λ is 65.6 × 10⁻¹⁶ Ω m² in the ab plane and 10.0 along c, with a harmonic mean of 23.0."]}, "run_times": {"this_property": ["r²SCAN single point with band energies, 7 runs (20 atoms, 144 k-points): from 9 s (bands at 40 k-points) to 98 s (bands at 320 k-points) on 16 vCPUs, summing to 6.2 min.", "BoltzTraP2, band interpolation and Boltzmann transport, 4 runs (20 atoms): from 5 s (12 bands, 90 irreducible k-points) to 6 s (13 bands, 495 irreducible k-points) on 4 vCPUs (Intel Xeon), summing to 22 s.", "Together these used 1.7 vCPU-hours."]}}